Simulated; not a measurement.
{"formula": "W3P", "space_group": "I-42m", "property": "surface energy and work function", "of": {"face": "(1 0 0)", "termination": "W, with P at 0.61 Å, 2 W at 1.52 Å and 2 W at 2.56 Å beneath it as cut"}, "method": {"name": "r²SCAN on a slab", "program": "dft", "known_error": "In our r²SCAN tests, work functions were 0.2 eV too low on average and up to 0.7 (37 faces of 16 crystals), and five elements' mean surface energies within 21% of measurement; compounds' are untested."}, "notes": ["The surface stress is rough: in our test on one face of a metal, it went from 0.8 to 1.9 N/m with the mesh and the thickness.", "The cut isn't flat, but goes round some atoms.", "The cut breaks 54.9 W–W (2.79 to 3.19 Å) and 16.9 W–P (2.49 Å) bonds per nm², for the two new faces together.", "The slab is bare and stoichiometric. A learned potential (PET-OMat) chose its cut and starting positions, from which r²SCAN relaxed it, with its middle held. A reconstruction may have been missed, and no other thickness was tried.", "The values leave out spin–orbit coupling."], "values": {"surface_energy_J_per_m2": 2.51, "work_function_eV": 3.71, "tensile_surface_stress_averaged_over_directions_N_per_m": -0.4, "outer_atoms_move_out_from_slab_middle_A": {"W": -0.28}}, "structure": {"cell": {"a": 9.824, "c": 4.822}, "sites": [["W", "8f", 0.3542, 0, 0], ["W", "8i", 0.0938, 0.0938, 0.2336], ["W", "8i", 0.1997, 0.1997, 0.7285], ["P", "8g", 0.2921, 0, 0.5]], "relaxed_in": "r²SCAN", "starting_structure": "a calculated one from the Materials Project", "slab": {"atoms": 48, "thickness_A": 14.7, "surface_cell": {"a": 4.82, "b": 9.82, "gamma": 90.0}}}, "ground_state": {"method": "r²SCAN", "program": "dft", "energy_above_hull_meV_per_atom": 104, "magnetic_order": "none"}, "notes_on_the_results": {"notes": ["The remaining notes are on the crystal's structure and ground state.", "The crystal's relaxation began in space group I-4 with 16 atoms in the primitive cell, and ended within 0.03 Å of the higher symmetry of space group I-42m."]}, "run_times": {"this_property": ["The learned potential PET-OMat, first guess at the structure, which DFT may not use (16 atoms): 10 s on 4 vCPUs (AMD EPYC).", "The learned potential PET-OMat, screening and relaxations of candidate slabs, 3 runs (at most 112 atoms): from 2.6 min (1 face) to 6.1 min (13 faces) on 16 vCPUs (AMD EPYC), summing to 12 min.", "r²SCAN relaxation in a fixed cell (32 atoms, 64 k-points, cell with vacuum, 5 steps): 1.7 min on 16 vCPUs (Intel Xeon).", "r²SCAN single point, 2 runs: 87 s (16 atoms, 1,440 k-points) and 98 s (32 atoms, 144 k-points, cell with vacuum) on 16 vCPUs.", "r²SCAN relaxation in a fixed cell, 3 runs (cell with vacuum): from 81 s (48 atoms, 32 k-points, 6 steps) to 9.3 min (96 atoms, 16 k-points, 13 steps) on 16 vCPUs (AMD EPYC), summing to 12 min.", "r²SCAN single point, 6 runs: from 71 s (16 atoms, 1,008 k-points) to 4.1 min (96 atoms, 30 k-points, cell with vacuum) on 16 vCPUs (AMD EPYC), summing to 13 min.", "Together these used 11 vCPU-hours.", "These runs were for 4 cuts of its faces together."]}}